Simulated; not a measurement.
{"formula": "Y6PdTe2", "space_group": "P-62m", "property": "magnetic ground state among collinear orders", "method": {"name": "r²SCAN+rVV10", "program": "dft", "known_error": "On metals with no moment on V to Ni or in an f shell in our tests, it told rightly whether a magnet has a net moment or is an antiferromagnet in 4 of 7, gave moments to 7 of 18 that have no magnetic order, and made weak magnets' moments several times too large. Its competing phases and elements may have used any of our builds. Put on one zero, their energies agreed within 0.13 meV per atom in nine of ten, but about one magnetic run in fifty ended in another state."}, "notes": ["The moments are spins alone, and a site's is that within a sphere whose radius is about 0.4 of its atom's shortest bond.", "A label such as Y1 counts that element's sites, in the structure's order.", "The values with spin–orbit coupling rest on a further run, with no atom moved and the spins started along c. All the others leave it out.", "The polarisation is averaged over about 0.1 eV."], "caution": "Some of these results are doubtful; see the notes after them.", "structure": {"cell": {"a": 8.401, "c": 3.977}, "sites": [["Y", "3f", 0.4023, 0, 0], ["Y", "3g", 0.7544, 0, 0.5], ["Pd", "1a", 0, 0, 0], ["Te", "2d", "1/3", "2/3", 0.5]], "relaxed_in": "r²SCAN+rVV10", "starting_structure": "a calculated one from the Alexandria database"}, "values": {"magnetic_order": "ferromagnetic", "kind_of_order_is_decided_in_this_method": false, "net_moment_μB_per_formula_unit": 0.82, "magnetisation_T": 0.039, "site_moments_μB": {"Y1": [0.12, -0.07], "Y2": [0.07, 0.03]}, "spin_polarisation_at_fermi_level_percent": 4, "with_spin_orbit": {"sizes_of_spin_moments_μB": {"Y": {"from": 0.03, "to": 0.15}}, "net_spin_moment_μB_per_formula_unit": 1.26}, "without_it_on_the_same_k_points": {"sizes_of_spin_moments_μB": {"Y": {"from": 0.03, "to": 0.15}}, "net_spin_moment_μB_per_formula_unit": 1.26}, "list_of_orders": [{"order": "parallel spins", "energy_meV_per_magnetic_atom": -0.3}, {"order": "no moments", "energy_meV_per_magnetic_atom": 5.2}]}, "ground_state": {"method": "r²SCAN+rVV10", "program": "dft", "energy_above_hull_meV_per_atom": 22}, "notes_on_the_results": {"notes": ["By their coarse meshes of k-points, the list's energies can be several meV off.", "Another structure of this formula, one from the Materials Project in space group Pnma, lies 20 meV per atom below the crystal.", "The magnetic order is undecided, since the lowest states are too close to rank with confidence. One of them has a net moment of 1.6 μB per formula unit, and the values are for another. The pairs that Te bridges at over 140° are Y–Te–Y at 6.12 Å (142°), all parallel. DFT often gives a metal weak moments that the real one lacks, so this one's may not be real.", "This is the lowest state found from eight collinear starts. The list's distances and energies, per magnetic atom, are from rougher runs with fewer k-points, on the structure relaxed from parallel spins. With the two compared states relaxed and with the full k-points, the best other state lies 4.5 meV per magnetic atom higher. The atoms that count as magnetic here are 2/3 of the Y.", "In its magnetic order, a distortion strains the crystal by up to 0.4% and shifts atoms by up to 0.01 Å, which is averaged out in the structure that is given.", "Its states at the Fermi level have no value with spin–orbit coupling, since the ground state and the further runs with it and without it don't all have the same net moment, which may or may not be the coupling's doing."]}}